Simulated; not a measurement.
{"formula": "BaAg2SnS4", "space_group": "I222", "property": "the gap in a hybrid made for molecules, with unscreened exchange at long range", "method": {"name": "a long-range corrected hybrid, starting from the crystal as relaxed in r²SCAN", "program": "dft", "settings": {"hybrid": "CAM-B3LYP"}, "run_in": "CAM-B3LYP", "as_run": ["The DFT code calculated the crystal as relaxed in r²SCAN, with no atom moved, in CAM-B3LYP, which has 19% exact exchange at short range and 65% at long range, with parameters fitted to molecules."], "in_general": "CAM-B3LYP (Yanai et al., 2004) and LC-ωPBE (Vydrov and Scuseria, 2006) lack a crystal's screening. Spin–orbit coupling and zero-point motion are left out. Allowing for those, in our tests CAM-B3LYP's gaps were 1 to 3 eV too wide in semiconductors and main-group oxides, and LC-ωPBE's 4 to 5, reaching 5 and 7 with partly filled d shells. CAM-B3LYP was within about 1 eV in alkali halides and alkaline-earth fluorides. The DFT code gives the levels and the moments. Our own scripts find the band edges, taking levels between the k-mesh's points from a like hybrid of shorter range."}, "notes": ["The DFT code calculated the crystal as relaxed in r²SCAN, with no atom moved, in CAM-B3LYP, which has 19% exact exchange at short range and 65% at long range, with parameters fitted to molecules."], "structure": {"cell": {"a": 6.862, "b": 7.232, "c": 8.188}, "sites": [["Ag", "4i", 0, 0, 0.3134], ["Ba", "2b", 0.5, 0, 0], ["Sn", "2d", 0, 0.5, 0], ["S", "8k", 0.2031, 0.3088, 0.1701]], "relaxed_in": "r²SCAN", "starting_structure": "a measured one from the Crystallography Open Database"}, "values": {"band_gap_by_CAM-B3LYP_in_eV": 4.0}, "notes_on_the_results": {"notes": ["Band gap (CAM-B3LYP): 4.00 eV, indirect, from the zone-boundary point k = (0, 0, 1) to Γ. The least direct gap is 4.62 eV, at the zone-boundary point k = (0, 0, 1). r²SCAN's own gap is 0.82 eV, and its least direct gap is 1.30 eV. Here k is in the reciprocal axes of the conventional cell."]}, "run_times": {"this_calculation": ["CAM-B3LYP single point (8 atoms, 96 k-points): 12 min on 16 vCPUs (AMD EPYC)."]}}